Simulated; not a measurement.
{"material": "amorphous Ta₀.₈Nb₀.₂O₂.₅ on GaN", "family": "amorphous insulators on GaN and silicon carbide", "design": {"channel": "GaN", "host": "Ta", "guest": "Nb", "share": 0.2, "nitrogen": 0}, "what": "one cell of amorphous Ta₀.₈Nb₀.₂O₂.₅", "formula": "Nb6Ta24O75", "method": "Quenched from the melt with the learned potential PET-MAD, which also gave the vibrations, and relaxed with its cell in r²SCAN (our DFT code). The gap with vibrations is from one snapshot, so its difference from the gap at rest is noisy. A gap is at Γ. It passes over one filled level for every 20 anions, and up to as many empty ones that are spread over fewer than ten atoms. The optical permittivity is from r²SCAN in VASP.", "check_against_measurements": {"summary": "Barriers for holes were compared with 18 photoemission values from three groups, mostly of simple oxides on GaN. A change of insulator within one group's values was 0.63 eV off, against 1.03 eV for predicting no change, but among the metal oxides alone it was hardly better than predicting no change. Barriers for electrons failed the same check (1.6 eV off, no better than no change), and oxynitrides, the interface's own dipole and the other properties are unchecked.", "properties": {"barrier for holes": {"bar": "missed, with an error in a change of 0.63 eV, where 0.5 was allowed and predicting no change gives 1.03", "least_change_taken_as_resolved": "0.65 eV"}}, "failed": {"barrier for electrons": "an error in a change of 1.63 eV, against a bar of 0.50 and 1.60 for predicting no change"}}, "known_limit": "Against 12 measured cases on GaN and SiC, ten of this method's conduction edges were within about 0.8 eV, as often high as low. MgO's was about 3 eV too low, and that of an oxide of Al and Ti 1.5 eV too high. So a change in the barrier for electrons between insulators was no better than predicting none.", "caveats": ["By our own rule, a cell is partly crystallised if its cations' strongest Bragg peak is over half a perfect crystal's. Glassy ones have 0.15 to 0.4 of it, and some lie between.", "The hybrid's gaps of these glasses can miss those of real films by about 2 eV either way. Silica's is 9.9 eV against a measured 8.9 (Afanas'ev and Stesmans, 2000), and MgO's barriers on GaN are 2.3 eV for holes and 0.1 for electrons, against a measured 1.2 and 2.8 (Supardan and colleagues, 2019)."], "quench_ps": 14.1, "partly_crystallised": false, "density_g_cm3": 5.921, "optical_permittivity_zz": 3.701, "gap_ev": {"r2scan": 3.805, "hse06": 4.863, "dielectric_dependent_pbe0": 5.817, "dielectric_dependent_pbe0_with_vibrations": 5.613}, "cations": {"Nb": {"anions_around": 5.5, "median_bond_angstrom": 1.963}, "Ta": {"anions_around": 5.333, "median_bond_angstrom": 1.939}}, "largest_force_left_ev_angstrom": 0.063, "structure_from_learned_potential": {"lattice_angstrom": [[11.916, 0.0, 0.0], [0.0, 11.916, 0.0], [0.0, 0.0, 11.916]], "sites_fractional": [["O", 0.5315, 0.3951, 0.26], ["Ta", 0.5275, 0.2959, 0.6649], ["Ta", 0.3628, 0.1664, 0.4631], ["O", 0.6451, 0.9553, 0.628], ["Ta", 0.3823, 0.725, 0.5364], ["O", 0.796, 0.3164, 0.4426], ["O", 0.0555, 0.0214, 0.2076], ["Nb", 0.9521, 0.9056, 0.207], ["O", 0.1554, 0.7799, 0.2081], ["O", 0.1894, 0.4633, 0.4335], ["Ta", 0.6906, 0.6521, 0.9885], ["O", 0.9864, 0.1666, 0.3455], ["O", 0.4943, 0.951, 0.8286], ["Ta", 0.684, 0.0735, 0.2031], ["O", 0.9695, 0.0771, 0.991], ["O", 0.4291, 0.8311, 0.6435], ["O", 0.4153, 0.4589, 0.0743], ["O", 0.0486, 0.6343, 0.0463], ["O", 0.6545, 0.4049, 0.6058], ["Ta", 0.0537, 0.4784, 0.0193], ["O", 0.9103, 0.4449, 0.0653], ["O", 0.2733, 0.6664, 0.0244], ["Ta", 0.1084, 0.44, 0.2978], ["O", 0.9285, 0.9161, 0.82], ["O", 0.4307, 0.7717, 0.1525], ["O", 0.727, 0.4909, 0.9511], ["O", 0.0125, 0.7126, 0.5053], ["O", 0.6265, 0.32, 0.0296], ["O", 0.3976, 0.9718, 0.2623], ["O", 0.4021, 0.0407, 0.558], ["O", 0.7479, 0.1438, 0.3296], ["Ta", 0.1448, 0.7634, 0.0551], ["O", 0.5002, 0.2401, 0.5168], ["Ta", 0.6952, 0.4929, 0.7632], ["O", 0.3943, 0.3718, 0.6765], ["O", 0.5209, 0.1468, 0.7176], ["O", 0.0717, 0.6015, 0.3094], ["O", 0.4381, 0.8237, 0.417], ["Ta", 0.0106, 0.2071, 0.8935], ["O", 0.8432, 0.8063, 0.6721], ["Ta", 0.1423, 0.1305, 0.2892], ["O", 0.0061, 0.2918, 0.7574], ["O", 0.1462, 0.4444, 0.6568], ["O", 0.2703, 0.2718, 0.5286], ["O", 0.6472, 0.8171, 0.9962], ["O", 0.7327, 0.6176, 0.1406], ["Ta", 0.1047, 0.7394, 0.3756], ["Nb", 0.9379, 0.744, 0.8115], ["O", 0.2199, 0.0792, 0.4112], ["O", 0.1062, 0.0845, 0.8356], ["Ta", 0.7552, 0.6694, 0.3011], ["Ta", 0.5935, 0.9591, 0.9584], ["O", 0.0769, 0.7792, 0.8745], ["O", 0.4687, 0.0042, 0.0508], ["Ta", 0.4036, 0.6184, 0.0994], ["O", 0.96, 0.3905, 0.3005], ["O", 0.6664, 0.517, 0.3831], ["Ta", 0.052, 0.9616, 0.9222], ["O", 0.9203, 0.4441, 0.573], ["O", 0.499, 0.6335, 0.4849], ["Ta", 0.4997, 0.3312, 0.1197], ["O", 0.6094, 0.7234, 0.2965], ["O", 0.1629, 0.2877, 0.288], ["O", 0.8311, 0.9957, 0.1925], ["O", 0.8592, 0.7658, 0.2419], ["Ta", 0.8613, 0.696, 0.5504], ["Ta", 0.8642, 0.2537, 0.3152], ["O", 0.0827, 0.3058, 0.984], ["O", 0.1868, 0.9098, 0.9946], ["Nb", 0.7888, 0.9668, 0.7167], ["O", 0.5334, 0.6302, 0.0138], ["O", 0.8516, 0.5812, 0.416], ["Ta", 0.3945, 0.0992, 0.1636], ["Nb", 0.9976, 0.4455, 0.7136], ["O", 0.0176, 0.8691, 0.3541], ["Nb", 0.4907, 0.8456, 0.2762], ["Ta", 0.7839, 0.351, 0.0216], ["Ta", 0.4989, 0.9827, 0.6729], ["O", 0.3863, 0.1877, 0.3101], ["O", 0.6173, 0.9468, 0.2583], ["O", 0.4093, 0.4356, 0.4548], ["O", 0.9917, 0.8563, 0.0586], ["Ta", 0.7715, 0.4594, 0.5014], ["O", 0.3888, 0.2345, 0.069], ["O", 0.7537, 0.5854, 0.6176], ["Ta", 0.5003, 0.5172, 0.3666], ["O", 0.6517, 0.632, 0.8224], ["O", 0.96, 0.6284, 0.7073], ["O", 0.238, 0.1041, 0.1614], ["O", 0.3169, 0.5916, 0.6011], ["Nb", 0.2765, 0.4365, 0.5668], ["O", 0.0558, 0.4963, 0.8634], ["O", 0.8527, 0.2563, 0.9228], ["O", 0.1543, 0.4611, 0.1454], ["O", 0.7078, 0.9981, 0.844], ["O", 0.8519, 0.0871, 0.6692], ["O", 0.6838, 0.0604, 0.0425], ["O", 0.8411, 0.7019, 0.922], ["O", 0.5955, 0.3749, 0.798], ["O", 0.4045, 0.5862, 0.2596], ["O", 0.5556, 0.1725, 0.1889], ["O", 0.7736, 0.7699, 0.4491], ["O", 0.8061, 0.2725, 0.1622], ["O", 0.2412, 0.7479, 0.4531], ["O", 0.8395, 0.4429, 0.7777]]}, "structure_after_r2scan": {"lattice_angstrom": [[12.163, 0.375, -0.381], [0.375, 11.996, -0.179], [-0.381, -0.179, 11.75]], "sites_fractional": [["O", 0.5098, 0.384, 0.2544], ["Ta", 0.5368, 0.2935, 0.668], ["Ta", 0.3691, 0.1775, 0.4538], ["O", 0.6372, 0.9406, 0.6177], ["Ta", 0.3831, 0.7255, 0.5305], ["O", 0.8295, 0.3143, 0.4678], ["O", 0.0718, 0.0027, 0.2189], ["Nb", 0.9553, 0.9075, 0.2138], ["O", 0.1388, 0.7684, 0.2149], ["O", 0.1848, 0.474, 0.4363], ["Ta", 0.6864, 0.6551, 0.9864], ["O", 0.9928, 0.1642, 0.3371], ["O", 0.4812, 0.9601, 0.8235], ["Ta", 0.6826, 0.0728, 0.2116], ["O", 0.9755, 0.0859, 0.9985], ["O", 0.4287, 0.8353, 0.6352], ["O", 0.4232, 0.4659, 0.0591], ["O", 0.0455, 0.6314, 0.0328], ["O", 0.6567, 0.3989, 0.6076], ["Ta", 0.054, 0.4732, 0.0197], ["O", 0.9146, 0.447, 0.0568], ["O", 0.271, 0.6703, 0.0305], ["Ta", 0.0998, 0.4403, 0.303], ["O", 0.912, 0.9121, 0.8337], ["O", 0.4381, 0.7792, 0.1535], ["O", 0.7285, 0.4921, 0.9494], ["O", 0.0194, 0.6902, 0.5121], ["O", 0.6353, 0.3235, 0.038], ["O", 0.4176, 0.9922, 0.2656], ["O", 0.411, 0.0469, 0.5456], ["O", 0.7446, 0.1725, 0.3212], ["Ta", 0.1358, 0.7585, 0.0574], ["O", 0.506, 0.2419, 0.5132], ["Ta", 0.7016, 0.4898, 0.7625], ["O", 0.4053, 0.3768, 0.6796], ["O", 0.5289, 0.1464, 0.7152], ["O", 0.0485, 0.6006, 0.3011], ["O", 0.4246, 0.8161, 0.404], ["Ta", 0.0028, 0.2053, 0.8859], ["O", 0.8435, 0.7911, 0.6779], ["Ta", 0.1475, 0.1283, 0.2793], ["O", 0.0064, 0.2908, 0.7481], ["O", 0.151, 0.4442, 0.6557], ["O", 0.2784, 0.2811, 0.5249], ["O", 0.6386, 0.8165, 0.9935], ["O", 0.7346, 0.6262, 0.142], ["Ta", 0.0963, 0.7291, 0.3807], ["Nb", 0.9296, 0.7426, 0.8258], ["O", 0.2334, 0.0857, 0.4034], ["O", 0.0862, 0.071, 0.8288], ["Ta", 0.7675, 0.6907, 0.3029], ["Ta", 0.5861, 0.9598, 0.9549], ["O", 0.0723, 0.7804, 0.8798], ["O", 0.4645, 0.0071, 0.0467], ["Ta", 0.4113, 0.6248, 0.095], ["O", 0.9578, 0.3944, 0.3156], ["O", 0.6504, 0.4758, 0.3896], ["Ta", 0.044, 0.961, 0.928], ["O", 0.9259, 0.4859, 0.5693], ["O", 0.4987, 0.628, 0.4835], ["Ta", 0.4994, 0.33, 0.1068], ["O", 0.6209, 0.7375, 0.308], ["O", 0.1518, 0.2867, 0.2862], ["O", 0.8389, 0.009, 0.2058], ["O", 0.8611, 0.7795, 0.2361], ["Ta", 0.8777, 0.6658, 0.5586], ["Ta", 0.8729, 0.2602, 0.3214], ["O", 0.0795, 0.298, 0.9796], ["O", 0.1759, 0.9052, 0.0101], ["Nb", 0.7776, 0.9533, 0.7157], ["O", 0.5341, 0.6339, 0.0098], ["O", 0.8253, 0.5715, 0.4073], ["Ta", 0.392, 0.1094, 0.1548], ["Nb", 0.0065, 0.4449, 0.7144], ["O", 0.0142, 0.864, 0.3694], ["Nb", 0.4962, 0.8537, 0.2808], ["Ta", 0.787, 0.3533, 0.0203], ["Ta", 0.4994, 0.9841, 0.6667], ["O", 0.3792, 0.2047, 0.3], ["O", 0.6273, 0.9527, 0.2746], ["O", 0.3978, 0.438, 0.4522], ["O", 0.9837, 0.8586, 0.0604], ["Ta", 0.7623, 0.454, 0.5055], ["O", 0.3862, 0.2392, 0.0552], ["O", 0.7463, 0.5807, 0.6195], ["Ta", 0.4928, 0.504, 0.3695], ["O", 0.6438, 0.6284, 0.8177], ["O", 0.9659, 0.6262, 0.7212], ["O", 0.2369, 0.1074, 0.1491], ["O", 0.3242, 0.5954, 0.6027], ["Nb", 0.2811, 0.4458, 0.5741], ["O", 0.0726, 0.483, 0.862], ["O", 0.8494, 0.2571, 0.9136], ["O", 0.1507, 0.4574, 0.151], ["O", 0.6932, 0.9868, 0.8396], ["O", 0.8316, 0.0726, 0.6736], ["O", 0.6783, 0.0523, 0.0484], ["O", 0.8306, 0.7002, 0.9251], ["O", 0.6165, 0.3663, 0.7988], ["O", 0.4147, 0.5899, 0.2531], ["O", 0.5507, 0.1711, 0.1841], ["O", 0.8034, 0.7672, 0.4553], ["O", 0.8268, 0.2892, 0.1625], ["O", 0.2375, 0.7419, 0.4524], ["O", 0.8503, 0.449, 0.7751]]}, "run_times": ["r²SCAN and HSE06 on the channel's crystal in our DFT code (4 atoms): 11 s on 16 vCPUs (Intel Xeon).", "melt, quench and vibrations of the glass with PET-MAD, 6 runs (105 atoms): 1,730 to 3,274 s each on 4 vCPUs (AMD EPYC).", "r²SCAN relaxation of the glass in our DFT code, 6 runs (105 atoms): 394 to 1,027 s each on 16 vCPUs (Intel Xeon).", "levels of the glass in our DFT code, once with HSE06 and twice with dielectric-dependent PBE0, 6 runs (105 atoms): 296 to 383 s each on 16 vCPUs (AMD EPYC).", "melt and quench of the insulator on the channel with PET-MAD, 10 runs (282 atoms): 1,090 to 1,834 s each on 16 vCPUs (AMD EPYC, Intel Xeon).", "r²SCAN relaxation of the stack in our DFT code, 10 runs (372 atoms): 410 to 1,244 s each on 16 vCPUs (AMD EPYC, Intel Xeon)."]}